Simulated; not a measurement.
{"formula": "MoNi2Pt2", "space_group": "C2/m", "property": "orbital make-up of the electronic states", "method": {"name": "r²SCAN, with Löwdin's projections of the states", "program": "our DFT code", "known_error": "In our tests on 61 crystals, our DFT code and VASP agreed within 0.05 eV on a centre and 1 point on a share nine times in ten, but another choice of orbitals often changes a share by 10 to 60% of itself, and typically moves a centre by 0.1 eV, or by 0.3 for an early metal's d and 0.7 for a metal's p."}, "notes": ["Our DFT code projects the states on free atoms' orbitals, made orthogonal by Löwdin's method, and our own script averages over energy, so counts and shares are approximate.", "A shell's centre is the mean energy of the middle 80% of its filled states, over all its element's atoms, and its marks are the means around their 10% and 90% points. Its count includes its share of the bonds, so a formally empty shell has one too.", "Energies are from the Fermi level, and states are counted down to −12 eV, or −17 for Mo 4d. A shell may have gaps between its marks, so its centre is a mean and needn't be a level. Weight in a distant band can pull a mark far out, and the centre too.", "Densities of states are of both spins, and are converged to about 5%, except beside narrow peaks and in dips. Those at the Fermi level are averaged over about 0.1 eV, so beside a steep edge they take in its tail.", "The rest of the states lies in shells that aren't named, such as most elements' outer s, or in no orbital, as between the atoms. Most metals' empty p shells aren't projected on, so their neighbours' counts and shares take in part of that weight.", "These states are calculated without spin–orbit coupling, which would split Pt 5d."], "values": {"filled_shells": {"Mo 4d": {"electrons_per_atom": 5.2, "centre_eV": -3.27, "lower_mark_eV": -6.1, "upper_mark_eV": -0.6}, "Ni 3d": {"electrons_per_atom": 8.8, "centre_eV": -1.72, "lower_mark_eV": -3.8, "upper_mark_eV": -0.5}, "Pt 5d": {"electrons_per_atom": 8.9, "centre_eV": -4.07, "lower_mark_eV": -6.1, "upper_mark_eV": -1.2}}, "states_at_the_fermi_level_per_eV_per_atom": 0.79, "mean_states_per_eV_per_atom_in_ranges_from_the_fermi_level": {"−1.5 to 0 eV": 1.59, "−0.3 to 0 eV": 1.05, "0 to 0.3 eV": 0.64, "0 to 1.5 eV": 0.79}, "shares_at_the_fermi_level_percent": {"Ni 3d": 40, "Pt 5d": 27, "Mo 4d": 22, "the rest": 11}, "states_at_the_fermi_level_per_eV_per_atom_of_its_element": {"Mo 4d": 0.87, "Ni 3d": 0.78, "Pt 5d": 0.53}}, "structure": {"cell": {"a": 8.289, "b": 3.737, "c": 5.952, "beta": 133.5}, "sites": [["Mo", "2a", 0, 0, 0], ["Ni", "4i", 0.3903, 0, 0.1855], ["Pt", "4i", 0.2051, 0, 0.6136]], "relaxed_in": "r²SCAN", "starting_structure": "a calculated one from the Alexandria database"}, "ground_state": {"method": "r²SCAN", "program": "our DFT code", "energy_above_hull_meV_per_atom": 30, "magnetic_order": "none"}, "notes_on_the_results": {"notes": ["Within 1.5 eV of the Fermi level the density of states, per eV and atom and averaged over about 0.1 eV, is highest (2.06) at −1.30 eV. Within 1.5 eV of the Fermi level it is lowest (0.30) at +0.50 eV."]}, "run_times": {"this_property": ["Our DFT code, r²SCAN single point with density of states (5 atoms, 11×11×11 k-mesh, 21×21×21 k-mesh for the density of states): 38 s on 16 vCPUs (AMD EPYC)."]}}